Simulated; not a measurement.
{"formula": "Cs3Hg2F7", "space_group": "I4/mmm", "property": "spin–orbit splittings at the band edges", "method": {"name": "r²SCAN with spin–orbit coupling", "program": "dft", "known_error": "In our tests on 11 semiconductors with no atom heavier than tellurium, r²SCAN's split-off energies were typically 5% under the measured ones (in Carrier and Wei, arXiv:cond-mat/0403409), while its gaps are usually too narrow, and its spin splittings have had only one test against measurement (Sakano et al., arXiv:1205.3005)."}, "notes": ["The bands, and so the gap, were made self-consistent with spin–orbit coupling, with no atom moved.", "The crystal has an inversion, which with time reversal keeps every level twofold, so no band's spins are split.", "Coordinates of k are in the reciprocal axes of the conventional cell.", "The remaining notes are on the crystal's structure and ground state.", "The gap of a halide in r²SCAN is typically 25 to 35% too narrow, by our tests.", "With spin–orbit coupling a gap in r²SCAN is usually too narrow, so it needn't be nearer the real one than the gap without."], "values": {"r²SCAN_gap_without_the_coupling_eV": 1.89, "r²SCAN_gap_with_the_coupling_eV": 1.78, "valence_top_at": "zone-boundary point k = (0.5, 0.5, 0)", "conduction_bottom_at": "Γ", "valence_spin_splitting_meV": 0, "valence_spin_splitting_coefficient_α_eV_Å": 0, "conduction_spin_splitting_meV": 0, "conduction_spin_splitting_coefficient_α_eV_Å": 0}, "structure": {"cell": {"a": 4.619, "c": 23.625}, "sites": [["Cs", "2a", 0, 0, 0], ["Cs", "4e", 0, 0, 0.1835], ["Hg", "4e", 0, 0, 0.4032], ["F", "2b", 0, 0, 0.5], ["F", "4e", 0, 0, 0.3079], ["F", "8g", 0, 0.5, 0.0949]], "relaxed_in": "r²SCAN", "starting_structure": "a calculated one, made by putting other elements into a structure from the Materials Project or the Crystallography Open Database and relaxing it with the learned potential PET-OMat"}, "ground_state": {"method": "r²SCAN", "program": "dft", "energy_above_hull_meV_per_atom": 0, "magnetic_order": "none"}, "notes_on_the_results": {"notes": ["Without the coupling, the valence edge at the zone-boundary point k = (0.5, 0.5, 0.5) has three levels within 69 meV. With it, the second pair of levels there lies 3.1 meV lower than the first, and the third 74 meV lower. The closest fit to one threefold level has a split-off energy of 5.5 meV. That doesn't count as a value, since unrelated levels can fit so small an energy by chance.", "Without the coupling, the conduction edge isn't a threefold level that lies clear of the other bands, so it gets no split-off energy."]}, "run_times": {"this_property": ["r²SCAN+SOC single point with band energies (12 atoms, 49 k-points, with a search for the band edges over many further k-points): 13 s on 16 vCPUs (AMD EPYC)."]}}